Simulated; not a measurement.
{"formula": "KNbTeO6", "space_group": "Ima2", "property": "refractive index and optical absorption", "method": {"name": "r²SCAN by independent particles, moved to HSE06's gap, without excitons, local fields, phonons or spin–orbit coupling", "program": "dft", "known_error": "In our tests on 54 crystals with direct gaps over 1.2 eV, it missed the refractive index measured below the gap by 3% on average, while Abbe numbers were about a quarter too high, and absorption near the edge was often only half the measured."}, "notes": ["If p, d or f levels of Te form a band edge, spin–orbit coupling mixes them, which can brighten a weak or forbidden transition, though not one that parity forbids, and can shrink the spread between polarisations.", "The onsets share the error of HSE06's gap. In our tests on 35 oxides of early transition metals to which it gave over 4 eV, HSE06's gap was always wider than the measured one, mostly an edge of absorption, by 1.0 eV on average.", "Coordinates of k are in the reciprocal axes of the conventional cell.", "The remaining notes are on the crystal's structure and ground state.", "In a wide-gap oxide of Ti, V, Nb, Ta, Mo or W, the gap in r²SCAN is typically 0 to 15% below the measured edge of absorption, by our tests."], "structure": {"cell": {"a": 7.216, "b": 10.184, "c": 7.45}, "sites": [["K", "4b", 0.25, 0.1333, 0], ["Nb", "4b", 0.25, 0.7398, 0.1963], ["Te", "4a", 0, 0, 0.4216], ["O", "4b", 0.25, 0.0728, 0.4171], ["O", "4b", 0.25, 0.6805, 0.4263], ["O", "8c", 0.0544, 0.6231, 0.105], ["O", "8c", 0.0559, 0.6233, 0.7381]], "relaxed_in": "r²SCAN", "starting_structure": "a guess, made by putting other elements into another crystal's structure, and relaxing or resizing it with learned potentials"}, "values": {"refractive_index_at_long_wavelengths": 1.89, "electronic_permittivity": 3.58, "refractive_index_at_589_nm": 1.94, "refractive_index_at_589_nm_by_polarisation": {"along a": 1.89, "along b": 1.93, "along c": 1.99}, "birefringence_at_long_wavelengths": 0.083, "birefringence_at_589_nm": 0.094, "abbe_number": 27, "onset_of_direct_absorption_at_1_per_μm_eV": 4.6, "onset_above_band_gap_eV": 0.45, "onset_of_direct_absorption_at_10_per_μm_eV": 5.02, "direct_absorption_at_589_nm_per_μm": 0, "efficiency_of_an_ideal_solar_cell_0.5_μm_thick_by_direct_absorption_percent": 0.0}, "ground_state": {"method": "r²SCAN", "program": "dft", "energy_above_hull_meV_per_atom": 0, "magnetic_order": "none"}, "notes_on_the_results": {"notes": ["Every transition is moved up by 1.07 eV, which makes the least direct gap 4.43 eV, as in HSE06. The band gap in HSE06 is 4.15 eV, and without phonons nothing is absorbed between the two.", "The transition across r²SCAN's least direct gap, at the zone-boundary point k = (0.5, 0.5, 0), is forbidden or nearly so: its Kane energy 2|p|²/m is under 0.01 eV. The first transition at that point whose mean Kane energy is 1 eV or more lies 0.68 eV higher.", "Some polarisation reaches 1 per μm at 4.56 eV, and at 4.66 eV all of them do, a spread of 0.10 eV. By axis, it is first reached at 4.66 eV along a, 4.63 eV along b and 4.56 eV along c.", "Up to 11 eV, the mean ε₂, smoothed by 0.1 eV, has a peak of 5.1 at 6.3 eV."]}, "run_times": {"this_property": ["HSE06 single point with band energies (18 atoms, 3×3×3 k-mesh, bands at 7 k-points): 31 s on 16 vCPUs (Intel Xeon).", "r²SCAN single point with independent-particle optics (18 atoms, 4×4×4 k-mesh, 142 bands, k·p interpolation between the k-points): 99 s on 4 vCPUs (Intel Xeon).", "r²SCAN single point with independent-particle optics (18 atoms, 4×4×4 k-mesh, 1 k-point for the optics, 40 empty bands): 46 s on 4 vCPUs (Intel Xeon).", "Together these used 18 vCPU-minutes."]}}